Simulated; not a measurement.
{"formula": "NbCuZn", "space_group": "I4mm", "property": "electric field gradients and quadrupole couplings", "method": {"name": "r²SCAN", "program": "dft", "known_error": "In our tests on 74 crystals, 83 quadrupole couplings of various elements lay typically 10% from the measured ones, and within 25% four times in five, though small ones can be far off."}, "notes": ["The gradients are for atoms at rest. Vzz is the tensor's principal value of largest size. A coupling is the size of eQVzz/h, for the isotope's tabulated quadrupole moment Q (Stone, IAEA, INDC(NDS)-0833, 2021)."], "caution": "Some of these results are doubtful; see the notes after them.", "values": {"sites": {"Nb": {"Vzz_1e21_V_per_m2": 4.13, "asymmetry": 0.0, "isotope": "93Nb", "quadrupole_coupling_size_MHz": 31.9, "highest_NQR_line_MHz": 5.32}, "Cu": {"Vzz_1e21_V_per_m2": -1.4, "asymmetry": 0.0, "Vzz_axis": "along c", "isotope": "63Cu", "quadrupole_coupling_size_MHz": 7.43, "highest_NQR_line_MHz": 3.72}, "Zn": {"Vzz_1e21_V_per_m2": -1.75, "asymmetry": 0.0, "isotope": "67Zn", "quadrupole_coupling_size_MHz": 5.17, "highest_NQR_line_MHz": 1.55}}}, "structure": {"cell": {"a": 2.806, "c": 10.944}, "sites": [["Nb", "2a", 0, 0, 0], ["Cu", "2a", 0, 0, 0.3245], ["Zn", "2a", 0, 0, 0.6823]], "relaxed_in": "r²SCAN", "starting_structure": "a calculated one from the Alexandria database"}, "ground_state": {"method": "r²SCAN", "program": "dft", "energy_above_hull_meV_per_atom": 59, "magnetic_order": "none"}, "notes_on_the_results": {"notes": ["By Löwdin's projections, Cu's d orbitals hold 9.73 electrons, and dxy + dx²−y² − (dxz + dyz)/2 − dz² is +0.01, with z along the axis of Vzz. These counts move charge from anions to cations, so they compare only between sites with like neighbours, and to about 0.03 electron. A positive imbalance makes Vzz more positive, but uneven p orbitals, which aren't counted, often outweigh it.", "At Nb and Zn, a coarser mesh of k-points may change the gradient by up to a quarter, or by 0.04 × 10²¹ V/m² where it is small."]}, "run_times": {"this_property": ["r²SCAN single point with electric field gradients (3 atoms, 24,696 k-points): 19 s on 16 vCPUs (AMD EPYC).", "r²SCAN single point with electric field gradients (3 atoms, 9,000 k-points): 27 s on 4 vCPUs (AMD EPYC).", "r²SCAN single point (3 atoms, 5,400 k-points): 24 s on 4 vCPUs (AMD EPYC).", "Together these used 8.5 vCPU-minutes."]}}